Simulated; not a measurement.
{"formula": "KBaHgAs", "space_group": "F-43m", "property": "band gap", "method": {"name": "HSE06, without phonons or spin–orbit coupling, but for the values that name the coupling", "program": "dft", "known_error": "In our tests on 150 semiconductors to which it gave 1 to 4 eV, HSE06 missed the measured gap by 0.3 eV on average, and was up to about 1 eV too narrow in ionic ones."}, "notes": ["HSE06's band edges were sought on its k-mesh, at points where the ground state's bands lie at or near their edges, and where its own levels pointed to a narrower gap. So a place that symmetry doesn't fix is usually taken from those bands, and is only rough.", "The change that spin–orbit coupling makes to the gap is from HSE06 made self-consistent with it.", "In our tests on 16 gaps under 4 eV, HSE06 with the coupling was 0.2 eV narrower than measured on average, and it can be 1 eV narrower in an ionic crystal.", "Coordinates of k are in the reciprocal axes of the conventional cell."], "structure": {"cell": {"a": 7.945}, "sites": [["K", "4a", 0, 0, 0], ["Ba", "4b", 0.5, 0.5, 0.5], ["Hg", "4c", 0.25, 0.25, 0.25], ["As", "4d", 0.75, 0.75, 0.75]], "relaxed_in": "r²SCAN+rVV10", "starting_structure": "a calculated one from the Alexandria database"}, "values": {"band_gap_eV": 1.11, "gap_type": "indirect", "valence_top_at": "L", "conduction_bottom_at": "near k = (0.44, 0, 0)", "least_direct_gap_eV": 1.55, "least_direct_gap_at": "near k = (0.44, 0, 0)", "band_gap_with_spin_orbit_eV": 1.03, "least_direct_gap_with_spin_orbit_eV": 1.22}, "ground_state": {"method": "r²SCAN+rVV10", "program": "dft", "energy_above_hull_meV_per_atom": 40, "band_gap_eV": 0.93, "band_gap_with_spin_orbit_eV": 0.85, "magnetic_order": "none"}, "run_times": {"this_property": ["HSE06 single point with band energies, 2 runs (4 atoms): 8 s (3×3×3 k-mesh, bands at 3 k-points) and 19 s (5×5×5 k-mesh, bands at 4 k-points) on 16 vCPUs (Intel Xeon).", "HSE06+SOC single point with band energies (4 atoms, 3×3×3 k-mesh, bands at 3 k-points): 35 s on 16 vCPUs (Intel Xeon).", "Together these used 17 vCPU-minutes."]}}